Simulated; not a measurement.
{"formula": "Ce3Ni6Si2", "space_group": "Im-3m", "property": "magnetic moments under pressure", "method": {"name": "r²SCAN, from cells of slightly less and more volume with the shape and atoms relaxed, at 0 K", "program": "dft", "known_error": "In our tests of r²SCAN on three strongly magnetic metals, the net moment's fall with pressure was within 12% of the measured one in two of them, but three times too small in YFe₂, and in 29 crystals whose d ln m/d ln V was 1 or more, another meta-GGA found no magnetic order in half, and typically differed by a factor of two in the rest."}, "notes": ["The remaining notes are on the crystal's structure and ground state.", "r²SCAN leaves the 4f electron of trivalent Ce at the Fermi level, which can make an insulator a metal. A partly filled 4f shell has several states in r²SCAN, and a calculation can end in one that is up to 0.1 eV per atom above the lowest.", "r²SCAN can give a metal moments that are too large, or that the real one lacks, and can choose the wrong order."], "values": {"log_moment_slope_with_log_volume": 0.7, "hydrostatic_bulk_modulus_GPa": 107}, "structure": {"cell": {"a": 8.77}, "sites": [["Ce", "12e", 0.2821, 0, 0], ["Ni", "24h", 0, 0.3361, 0.3361], ["Si", "8c", 0.25, 0.25, 0.25]], "relaxed_in": "r²SCAN", "starting_structure": "a measured one from the Crystallography Open Database"}, "ground_state": {"method": "r²SCAN", "program": "dft", "energy_above_hull_meV_per_atom": 26, "magnetic_order": "ferromagnetic"}, "notes_on_the_results": {"notes": ["With 2% less and more volume (steps of 0.02 in ln V), and the shape and atoms relaxed, in the same magnetic order, the pressure changes by +2.23 and −2.06 GPa, which is a bulk modulus of 107 GPa.", "The integral of the spin density's size, which is 0.28 μB per atom, changes by −1.64% when squeezed and by +1.18% when stretched, so d ln m/d ln V is 0.70. The net moment changes by −0.036 and +0.023 μB per formula unit."]}, "run_times": {"this_property": ["r²SCAN relaxation in a fixed cell, 3 runs (22 atoms, 7×7×7 k-mesh, spin-polarised): from 2.8 min (4 steps) to 3.5 min (5 steps) on 16 vCPUs (AMD EPYC), summing to 9.8 min."]}}